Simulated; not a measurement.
{"formula": "MnAu2Sn6", "space_group": "Immm", "property": "magnetic ground state among collinear orders", "method": {"name": "r²SCAN", "program": "dft", "known_error": "On metals of V to Ni other than oxides and halides in our tests, it told rightly whether a magnet has a net moment or is an antiferromagnet in 82 of 96, made strong magnets' net moments 14% too large on average, and gave moments to 13 of 22 that have no magnetic order. Its competing phases and elements may have used any of our builds. Put on one zero, their energies agreed within 0.13 meV per atom in nine of ten, but about one magnetic run in fifty ended in another state."}, "notes": ["The moments are spins alone, and a site's is that within a sphere whose radius is about 0.4 of its atom's shortest bond.", "A label such as Sn1 counts that element's sites, in the structure's order.", "The values with spin–orbit coupling rest on a further run, with no atom moved and the spins started along c. All the others leave it out.", "The polarisation is averaged over about 0.1 eV.", "Moments that are too large can reverse the polarisation's sign, as they do in iron.", "r²SCAN puts grey tin, the reference for Sn, about 0.1 eV per atom too far below white tin, the metal (against the real difference in Mehl et al., arXiv:2010.07168). So a metal's formation energy can be about 0.1 eV too high for each Sn atom, as our fit to measured intermetallics also finds, with a wide scatter. That changes its energy above the hull only where elemental Sn is a competing phase.", "In our tests r²SCAN made most magnetic metals' net moments too large, a few by over half. A weak moment can be several times too large, and even a large one may not be real."], "caution": "Some of these results are doubtful; see the notes after them.", "structure": {"cell": {"a": 4.482, "b": 6.601, "c": 14.951}, "sites": [["Mn", "2a", 0, 0, 0], ["Au", "4i", 0, 0, 0.3248], ["Sn", "4h", 0, 0.2328, 0.5], ["Sn", "8l", 0, 0.2373, 0.1615]], "relaxed_in": "r²SCAN", "starting_structure": "a calculated one from the Alexandria database"}, "values": {"magnetic_order": "ferromagnetic", "kind_of_order_is_decided_in_this_method": true, "net_moment_μB_per_formula_unit": 3.55, "magnetisation_T": 0.19, "site_moments_μB": {"Mn": 3.79, "Sn1": -0.05}, "spin_polarisation_at_fermi_level_percent": 13, "with_spin_orbit": {"sizes_of_spin_moments_μB": {"Mn": 3.78}, "net_spin_moment_μB_per_formula_unit": 3.49}, "without_it_on_the_same_k_points": {"sizes_of_spin_moments_μB": {"Mn": 3.78}, "net_spin_moment_μB_per_formula_unit": 3.5}, "list_of_orders": [{"order": "parallel spins", "energy_meV_per_magnetic_atom": 0}, {"order": "spins opposed in none of the Mn–Mn pairs at 4.49 Å, none at 6.61 Å and half at 8.44 Å", "energy_meV_per_magnetic_atom": 18.1}, {"order": "spins opposed in none of the Mn–Mn pairs at 4.49 Å, none at 6.61 Å and all at 8.44 Å", "energy_meV_per_magnetic_atom": 28}, {"order": "spins opposed in none of the Mn–Mn pairs at 4.49 Å, all at 6.61 Å and half at 8.44 Å", "energy_meV_per_magnetic_atom": 39}, {"order": "spins opposed in all of the Mn–Mn pairs at 4.49 Å, none at 6.61 Å and half at 8.44 Å", "energy_meV_per_magnetic_atom": 64}]}, "ground_state": {"method": "r²SCAN", "program": "dft", "energy_above_hull_meV_per_atom": 96}, "notes_on_the_results": {"notes": ["By their coarse meshes of k-points, the list's energies can be several meV off.", "This is the lowest state found from six collinear starts. The list's distances and energies, per Mn, are from rougher runs with fewer k-points, on the structure relaxed from parallel spins. With the two compared states relaxed and with the full k-points, the best other state lies 4.6 meV per Mn higher. The list leaves out further states, from +72 up."]}}